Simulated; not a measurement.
{"formula": "Ru5Rh3", "space_group": "Pmm2", "property": "optical response and colour of a metal", "method": {"name": "r²SCAN", "program": "dft", "known_error": "In our tests on 21 metals, its reflectance near 633 nm missed the measured one by 4 percentage points in the median, but by 19 to 28 in copper, TiN and AuAl₂, and in an earlier test by 38 in VN."}, "notes": ["The spectrum is that of independent particles, without local fields or spin–orbit coupling. The free electrons' damping isn't calculated, but taken as 0.1 eV. The transitions between bands are smeared by 0.1 eV, and their lifetimes, which would smooth peaks and dips, are left out.", "A reflectance is a flat surface's at normal incidence, and the colour is that of its mirror reflection in daylight. They and ε are means over polarisations. The film is free-standing and has that mean ε, and the sunlight is AM1.5G. The sphere is far smaller than the wavelength, and a value for a range is a mean over photon energy. The dip is the lowest clear local minimum from 390 to 750 nm, and its place is only rough.", "The lowest plasmon is taken as the first energy at which ε₁ rises through zero with an ε₂ under 2, or under 5 if that zero is sharp. The strongest peak of energy loss can lie far higher. Over 8 eV ε₁ often grazes zero, so the plasmon can be many eV wide, and another zero could have counted. Its energy hasn't been tested against measurement."], "values": {"unscreened_plasma_energy_of_free_electrons_eV": 6.64, "least_unscreened_plasma_energy_over_polarisations_eV": 5.9, "polarisation_of_plasmon_and_onset": "along a", "lowest_plasmon_eV": 10.24, "interband_onset_eV": null, "reflectance_percent": {"450 nm": 72, "550 nm": 72, "633 nm": 72, "650 nm": 72}, "permittivity_at_633_nm": {"ε1": -11, "ε2": 50}, "dip_in_reflectance": {"wavelength_nm": 740, "reflectance_percent": 71}, "interband_ε2": {"0.5 eV": 164, "0.75 eV": 98, "1 eV": 69, "1.25 eV": 56, "1.5 eV": 50, "2 eV": 49, "3 eV": 31, "5 eV": 7.2}, "plasmonic_quality_−ε1/ε2_at_633_nm": 0.23, "colour_CIELAB": {"L*": 88, "a*": -1, "b*": 0, "C*": 1}, "sunlight_absorbed_by_an_opaque_piece_percent": 25, "daylight_through_a_10_nm_film_percent": 7, "width_of_hyperbolic_range_eV": 0.0, "absorption_of_a_small_sphere_in_water_um2_per_um3": {"400 to 700 nm": 5.8, "700 to 1350 nm": 2.3}, "mean_interband_ε2_from_800_to_2500_nm": 79}, "structure": {"cell": {"a": 2.705, "b": 4.276, "c": 9.386}, "sites": [["Ru", "1a", 0, 0, 0], ["Ru", "1a", 0, 0, 0.494], ["Ru", "1b", 0, 0.5, 0.1653], ["Ru", "1c", 0.5, 0, 0.2479], ["Ru", "1d", 0.5, 0.5, 0.4104], ["Rh", "1b", 0, 0.5, 0.6611], ["Rh", "1c", 0.5, 0, 0.7475], ["Rh", "1d", 0.5, 0.5, 0.9156]], "relaxed_in": "r²SCAN", "starting_structure": "a calculated one from the Alexandria database"}, "ground_state": {"method": "r²SCAN", "program": "dft", "energy_above_hull_meV_per_atom": 11, "magnetic_order": "none"}, "notes_on_the_results": {"notes": ["The free electrons' plasma energy is 6.64 eV (7.4 along a, 6.5 along b and 5.9 along c). The plasmon is given for light polarised along a, where the crystal conducts best. With the transitions between bands, the lowest plasmon lies at 10.24 eV, where that polarisation's ε₁ rises through zero and ε₂, with the free electrons' part, is 0.99.", "For light polarised along a, the ε₂ of the transitions between bands is already over 1 at 0.3 eV, the lowest energy that is looked at, so no onset is given. A clear window, in which it stays under 1 just above the plasmon, is looked for only where the plasmon lies under 5 eV.", "At 633 nm, depending on the polarisation, it reflects 69% along a, 76% along b and 69% along c, a contrast of 7 points.", "The absorption of a small sphere of it in water has no strong, clear peak between 0.5 and 5 eV, but rises to 36 μm² per μm³ by 5 eV. The sphere's plasmon needs ε₁ near −3.5 and a small ε₂.", "From 1.60 eV to 1.81 eV, ε₁ is negative for one polarisation and positive for another. But to count as hyperbolic it has to be larger in size than ε₂ in both, and no such range is 0.05 eV wide. Within that stretch it comes nearest at 1.68 eV, where ε is −1.6 + 49i along a, −31 + 50i along b and 2.2 + 53i along c."]}, "run_times": {"this_property": ["r²SCAN single point with independent-particle optics (8 atoms, 576 k-points, 288-point k-mesh for the optics, 144 bands, k·p interpolation between the k-points): 2.8 min on 4 vCPUs (AMD EPYC)."]}}